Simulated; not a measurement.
{"formula": "K2LiCrBr6", "space_group": "P-3m1", "property": "refractive index and optical absorption", "method": {"name": "r²SCAN+U+rVV10 by independent particles, moved to HSE06's gap, without excitons, local fields, phonons or spin–orbit coupling", "program": "dft", "known_error": "We have no test on magnets, and in our tests on 54 other crystals with direct gaps over 1.2 eV, it missed the refractive index measured below the gap by 3% on average."}, "notes": ["In a magnet one shift for all transitions is crude, and those within an ion's own shell, which colour many such crystals, are missing.", "The onsets share the error of HSE06's gap. In our tests on 44 magnetic insulators of 3d metals, HSE06 missed the measured gap, mostly an edge of absorption, by 0.7 eV on average, and was usually too wide.", "The remaining notes are on the crystal's structure and ground state.", "In our tests on five chlorides and bromides, the gap in r²SCAN with a U was up to 1.5 eV too narrow.", "r²SCAN+U+rVV10 can choose the wrong magnetic order, or give one to a crystal that really has none."], "caution": "Some of these results are doubtful; see the notes after them.", "values": {"refractive_index_at_long_wavelengths": 1.87, "electronic_permittivity": 3.49, "refractive_index_at_589_nm": 1.94, "refractive_index_at_589_nm_by_polarisation": {"across c": 1.94, "along c": 1.93}, "birefringence_at_long_wavelengths": 0.01, "birefringence_at_589_nm": 0.017, "abbe_number": 15, "onset_of_direct_absorption_at_1_per_μm_eV": 3.41, "onset_above_band_gap_eV": 0.41, "onset_of_direct_absorption_at_10_per_μm_eV": 3.49, "direct_absorption_at_589_nm_per_μm": 0, "efficiency_of_an_ideal_solar_cell_0.5_μm_thick_by_direct_absorption_percent": 1.6}, "structure": {"cell": {"a": 7.212, "c": 6.307}, "sites": [["K", "2d", "1/3", "2/3", 0.2926], ["Li", "1a", 0, 0, 0], ["Cr", "1b", 0, 0, 0.5], ["Br", "6i", 0.1638, 0.8362, 0.7328]], "relaxed_in": "r²SCAN+U+rVV10 (U = 1 eV on Cr)", "starting_structure": "a calculated one, made by putting other elements into a structure from the Materials Project or the Crystallography Open Database and relaxing it with the learned potential PET-OMat"}, "ground_state": {"method": "r²SCAN+U+rVV10", "program": "dft", "energy_above_hull_meV_per_atom": 1, "magnetic_order": "antiferromagnetic"}, "notes_on_the_results": {"notes": ["Every transition is moved up by 0.90 eV, which makes the least direct gap 3.11 eV, as in HSE06. The band gap in HSE06 is 3.00 eV, and without phonons nothing is absorbed between the two.", "The transition across r²SCAN+U+rVV10's least direct gap is forbidden or nearly so: its Kane energy 2|p|²/m is under 0.01 eV. The first transition at that point whose mean Kane energy is 1 eV or more lies 2.00 eV higher.", "The polarisations' onsets lie close together: their spread, from where one reaches 1 per μm to where all do, is 0.02 eV.", "Up to 10 eV, the mean ε₂, smoothed by 0.1 eV, has peaks of 2.3 at 3.7 eV, 0.86 at 4.6 eV, 3.7 at 5.3 eV and 1.8 at 7.3 eV.", "Sunlight (AM1.5G) offers 1.8 mA/cm² above the band gap of 3.00 eV, of which a film 500 nm thick on a mirror, with no reflection at its front, absorbs 0.7 by direct transitions. With only the radiative loss of a perfect absorber with that gap, a film's efficiency would be 1.6%.", "The order of its spins splits polarisations that the given structure makes alike, so the spread of the onsets is unsure, and the birefringence may owe something to that order."]}, "run_times": {"this_property": ["HSE06 single point with band energies (20 atoms, 18 k-points, bands at 5 k-points, spin-polarised): 85 s on 32 vCPUs (Intel Xeon).", "r²SCAN+U+rVV10 single point with independent-particle optics (20 atoms, 108 k-points, 188 bands, k·p interpolation between the k-points, spin-polarised): 2.1 min on 16 vCPUs (Intel Xeon).", "r²SCAN+U+rVV10 single point with independent-particle optics (20 atoms, 108 k-points, 1 k-point for the optics, 47 empty bands, spin-polarised): 1.7 min on 16 vCPUs (Intel Xeon).", "Together these used 1.8 vCPU-hours."]}}